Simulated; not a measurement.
{"formula": "BiCu3O2(SeO3)2I", "space_group": "Pmmn", "property": "magnetic ground state among collinear orders", "method": {"name": "r²SCAN+U+rVV10 (U = 3 eV on Cu)", "program": "dft", "known_error": "It can choose the wrong order, or give one to a crystal that really has none, and on three antiferromagnets of divalent Cu in our tests, r²SCAN with a U made the strongest coupling 1.3 to 1.9 times the measured one. Its competing phases and elements may have used any of our builds. Put on one zero, their energies agreed within 0.13 meV per atom in nine of ten, but about one magnetic run in fifty ended in another state."}, "notes": ["The moments are spins alone, and a site's is that within a sphere whose radius is about 0.4 of its atom's shortest bond.", "A label such as Cu1 counts that element's sites, in the structure's order.", "The values with spin–orbit coupling rest on a further run, with no atom moved and the spins started along c. All the others leave it out.", "In our tests on ten oxides and oxychlorides of divalent Cu, the gap in r²SCAN with a U missed measured ones by 0.4 eV on average, and was from 1.0 too narrow to 0.4 too wide.", "With spin–orbit coupling a gap in r²SCAN+U+rVV10 is usually too narrow, so it needn't be nearer the real one than the gap without.", "Where Cu is beyond divalent, the gap and the moments can be false: r²SCAN with a U gave both to LaCuO₃, whose films are paramagnetic metals (Wang et al., arXiv:2504.07369, 2025)."], "caution": "Some of these results are doubtful; see the notes after them.", "structure": {"origin_choice": 2, "cell": {"a": 6.367, "b": 9.714, "c": 7.314}, "sites": [["Bi", "2a", 0.25, 0.25, 0.2424], ["Cu", "2a", 0.25, 0.25, 0.7944], ["Cu", "4c", 0, 0, 0], ["Se", "4e", 0.25, 0.5555, 0.6116], ["I", "2b", 0.25, 0.75, 0.1648], ["O", "4e", 0.25, 0.1138, 0.992], ["O", "4e", 0.25, 0.1174, 0.591], ["O", "8g", 0.0406, 0.5834, 0.7549]], "relaxed_in": "r²SCAN+U+rVV10 (U = 3 eV on Cu)", "starting_structure": "a calculated one from the Materials Project"}, "values": {"magnetic_order": "ferromagnetic", "kind_of_order_is_decided_in_this_method": false, "net_moment_μB_per_formula_unit": 3.0, "magnetisation_T": 0.15, "site_moments_μB": {"Cu1": 0.7, "Cu2": 0.7, "O1": 0.22, "O2": 0.05, "O3": 0.05}, "with_spin_orbit": {"sizes_of_spin_moments_μB": {"Cu": 0.69, "O": {"from": 0.05, "to": 0.22}}, "net_spin_moment_μB_per_formula_unit": 2.99}, "without_it_on_the_same_k_points": {"sizes_of_spin_moments_μB": {"Cu": 0.7, "O": {"from": 0.05, "to": 0.22}}, "net_spin_moment_μB_per_formula_unit": 3.0}, "list_of_orders": [{"order": "parallel spins", "energy_meV_per_magnetic_atom": 0}, {"order": "spins opposed in none of the Cu2–Cu2 pairs at 3.18 Å, none of the Cu1–Cu2 pairs at 3.27 Å, none of the bridged Cu2–Cu2 pairs at 5.81 Å, none of the Cu1–Cu1 pairs at 6.37 Å, all of the Cu1–Cu2 pairs at 6.50 Å and none of the Cu1–Cu1 pairs at 6.54 Å", "energy_meV_per_magnetic_atom": 0.0}, {"order": "spins opposed in none of the Cu2–Cu2 pairs at 3.18 Å, half of the Cu1–Cu2 pairs at 3.27 Å, all of the bridged Cu2–Cu2 pairs at 5.81 Å, none of the Cu1–Cu1 pairs at 6.37 Å, half of the Cu1–Cu2 pairs at 6.50 Å and all of the Cu1–Cu1 pairs at 6.54 Å", "energy_meV_per_magnetic_atom": 3.5}, {"order": "spins opposed in half of the Cu2–Cu2 pairs at 3.18 Å, 1/4 of the Cu1–Cu2 pairs at 3.27 Å, half of the bridged Cu2–Cu2 pairs at 5.81 Å, all of the Cu1–Cu1 pairs at 6.37 Å, 1/4 of the Cu1–Cu2 pairs at 6.50 Å and half of the Cu1–Cu1 pairs at 6.54 Å", "energy_meV_per_magnetic_atom": 4.7}]}, "ground_state": {"method": "r²SCAN+U+rVV10", "program": "dft", "energy_above_hull_meV_per_atom": 0}, "notes_on_the_results": {"notes": ["By their coarse meshes of k-points, the list's energies can be several meV off.", "The magnetic order is undecided, since the lowest states are too close to rank with confidence. One of them has opposed spins and no net moment, and the values are for another. The pairs that I bridges at over 140° are Cu–I–Cu at 6.37 Å (169°).", "This is the lowest state found from 19 collinear starts. The list's distances and energies, per Cu, are from rougher runs with fewer k-points, on the structure relaxed from parallel spins. With the full k-points, and relaxed only where that promised a gain, the best other state lies within 0.1 meV per Cu of it. The gap depends on the order: in r²SCAN+U+rVV10 and on the same k-points, another state, with opposed spins and no net moment, has a gap that is 0.07 eV wider. The list leaves out further states, from +3.5 up.", "The electrons with a U may settle in several states, and this is the lowest that a search found in this cell.", "The ground state's band edges weren't searched for again with spin–orbit coupling, so its gap with that may be too wide."]}}